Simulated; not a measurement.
{"formula": "Sc2CoPd", "space_group": "P4/mmm", "property": "orbital make-up of the electronic states", "method": {"name": "r²SCAN, with Löwdin's projections of the states", "program": "our DFT code", "known_error": "In our tests on 61 crystals, our DFT code and VASP agreed within 0.05 eV on a centre and 1 point on a share nine times in ten, but another choice of orbitals often changes a share by 10 to 60% of itself, and typically moves a centre by 0.1 eV, or by 0.3 for an early metal's d and 0.7 for a metal's p."}, "notes": ["Our DFT code projects the states on free atoms' orbitals, made orthogonal by Löwdin's method, and our own script averages over energy, so counts and shares are approximate.", "A shell's centre is the mean energy of the middle 80% of its filled states, over all its element's atoms, and its marks are the means around their 10% and 90% points. Its count includes its share of the bonds, so a formally empty shell has one too.", "Energies are from the Fermi level, and states are counted down to −12 eV, or −17 for Sc 3d. A shell may have gaps between its marks, so its centre is a mean and needn't be a level. Weight in a distant band can pull a mark far out, and the centre too.", "Densities of states are of both spins, and are converged to about 5%, except beside narrow peaks and in dips. Those at the Fermi level are averaged over about 0.1 eV, so beside a steep edge they take in its tail.", "The rest of the states lies in shells that aren't named, such as most elements' outer s, or in no orbital, as between the atoms. Most metals' empty p shells aren't projected on, so their neighbours' counts and shares take in part of that weight.", "The d shell of Sc is wide enough to take in part of the neighbours' states, so its weight in the filled states and at the Fermi level can be too high.", "The remaining notes are on the crystal's structure and ground state.", "r²SCAN puts the magnetic metals Cr, Fe and Co too low in energy beside many of their compounds, so one that has been made can seem unstable, most of all where that element is among its competing phases.", "r²SCAN can give a metal moments that are too large, or that the real one lacks, and can choose the wrong order."], "caution": "The crystal's structure or ground state is in some doubt; see the notes after the results.", "values": {"filled_shells": {"Sc 3d": {"electrons_per_atom": 1.9, "centre_eV": -2.15, "lower_mark_eV": -4.4, "upper_mark_eV": -0.5}, "Co 3d": {"electrons_per_atom": 7.8, "centre_eV": -2.06, "lower_mark_eV": -3.3, "upper_mark_eV": -1.2}, "Pd 4d": {"electrons_per_atom": 9.2, "centre_eV": -3.96, "lower_mark_eV": -4.6, "upper_mark_eV": -2.8}}, "states_at_the_fermi_level_per_eV_per_atom": 0.48, "mean_states_per_eV_per_atom_in_ranges_from_the_fermi_level": {"−1.5 to 0 eV": 0.86, "−0.3 to 0 eV": 0.41, "0 to 0.3 eV": 0.54, "0 to 1.5 eV": 0.88}, "shares_at_the_fermi_level_percent": {"Sc 3d": 49, "Co 3d": 9, "Pd 4d": 7, "the rest": 35}, "states_at_the_fermi_level_per_eV_per_atom_of_its_element": {"Sc 3d": 0.46, "Co 3d": 0.18, "Pd 4d": 0.13}}, "structure": {"cell": {"a": 4.542, "c": 3.274}, "sites": [["Sc", "2e", 0, 0.5, 0.5], ["Co", "1a", 0, 0, 0], ["Pd", "1c", 0.5, 0.5, 0]], "relaxed_in": "r²SCAN", "starting_structure": "a calculated one from the Alexandria database"}, "ground_state": {"method": "r²SCAN", "program": "our DFT code", "energy_above_hull_meV_per_atom": 31, "magnetic_order": "antiferromagnetic"}, "notes_on_the_results": {"notes": ["Within 1.5 eV of the Fermi level the density of states, per eV and atom and averaged over about 0.1 eV, is highest (1.87) at −1.40 eV. It stays above half of that from −1.73 to −0.93 eV, which reaches beyond those 1.5 eV. Within 1.5 eV of the Fermi level it is lowest (0.21) at −0.65 eV.", "The remaining notes are on the crystal's structure and ground state.", "The crystal lies 31 meV per atom above another structure of this formula, one from Alexandria in space group P4/mmm too but with its atoms arranged differently."]}, "run_times": {"this_property": ["Our DFT code, r²SCAN single point with density of states (8 atoms, 396 k-points, 2,000-point k-mesh for the density of states, spin-polarised): 32 s on 16 vCPUs (Intel Xeon)."]}}